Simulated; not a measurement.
{"formula": "BiAlO3", "space_group": "P4mm", "property": "Raman spectrum", "method": {"name": "harmonic modes at Γ, from force constants, Born charges and Raman tensors by perturbation theory in r²SCAN, with Placzek's formula for a powder's areas at 532 nm and 300 K, off resonance", "program": "The DFT code, with our own scripts for the modes, their symmetries and their areas", "known_error": "In our tests on 40 insulators, half of 110 measured Raman lines were met within 1.4%, and nine in ten within 7%; the line of largest area was the one that is measured strongest in 8 of 10 crystals (whose spectra we took from memory), and no efficiency was set against a measured one."}, "notes": ["Strongest means of largest area. Widths aren't calculated, and a narrow line may stand taller.", "A mode whose frequency is imaginary or zero has no Raman strength.", "Only a few kinds of bond are examined in naming a mode's motion, so it may also stretch others.", "A negative frequency is an imaginary one.", "The vibrations are calculated without spin–orbit coupling, which can shift them with such heavy atoms.", "Stability away from Γ wasn't calculated.", "The remaining notes are on the crystal's structure and ground state.", "With spin–orbit coupling a gap in r²SCAN is usually too narrow, so it needn't be nearer the real one than the gap without."], "caution": "Some of these results are doubtful; see the notes after them.", "values": {"lines_allowed_by_symmetry": 8, "strongest_line_cm-1": 280, "strongest_line_percent_of_area": 69, "strongest_line_efficiency_1e-9_per_cm_per_sr": 460, "total_efficiency_1e-9_per_cm_per_sr": 670, "lines": [{"frequency_cm-1": -26, "symmetry": "E", "area_percent_of_strongest": null, "kinetic_energy_and_motion": "O 63%, Bi 24%"}, {"frequency_cm-1": 280, "symmetry": "A1", "area_percent_of_strongest": 100, "kinetic_energy_and_motion": "O 49%, Bi 26%, Al 24%"}, {"frequency_cm-1": 297, "symmetry": "E", "area_percent_of_strongest": 22, "kinetic_energy_and_motion": "O 73%, Al 25%"}, {"frequency_cm-1": 338, "symmetry": "B1", "area_percent_of_strongest": 2, "kinetic_energy_and_motion": "O 100%"}, {"frequency_cm-1": 428, "symmetry": "E", "area_percent_of_strongest": 1, "kinetic_energy_and_motion": "O 59%, Al 41%"}, {"frequency_cm-1": 485, "symmetry": "A1", "area_percent_of_strongest": 17, "kinetic_energy_and_motion": "O 59%, Al 41%"}, {"frequency_cm-1": 673, "symmetry": "E", "area_percent_of_strongest": "<1", "kinetic_energy_and_motion": "O 89%; stretches Al–O"}, {"frequency_cm-1": 685, "symmetry": "A1", "area_percent_of_strongest": 2, "kinetic_energy_and_motion": "O 75%, Al 25%; stretches Al–O"}], "optical_modes_by_where_symmetry_allows_them": {"Raman": "B1", "Raman and infrared": "3A1 + 4E"}, "mean_electronic_permittivity": 5.22}, "structure": {"cell": {"a": 3.624, "c": 4.497}, "sites": [["Bi", "1a", 0, 0, 0], ["Al", "1b", 0.5, 0.5, 0.4384], ["O", "1b", 0.5, 0.5, 0.8315], ["O", "2c", 0.5, 0, 0.3231]], "relaxed_in": "r²SCAN", "starting_structure": "a calculated one from the Open Quantum Materials Database"}, "ground_state": {"method": "r²SCAN", "program": "dft", "energy_above_hull_meV_per_atom": 54, "magnetic_order": "none"}, "notes_on_the_results": {"notes": ["In the vibration at 280 cm⁻¹, with the largest move of an atom taken as 0.1 Å, the first-order changes of length include 0.00 to +0.02 Å for Al–O (1.77 to 1.88 Å long, and changing most at 1.77) and −0.04 to +0.07 Å for Bi–O (2.32 to 2.67 Å long, and changing most at 2.32).", "For the three strongest lines, the sites with at least 15% of the kinetic energy are: O2 (27%), Bi (26%), Al (24%) and O1 (22%) in the A1 line at 280 cm⁻¹; O1 (52%), Al (25%) and O2 (21%) in the E line at 297 cm⁻¹; O2 (56%) and Al (41%) in the A1 line at 485 cm⁻¹. An element's sites are numbered in the structure's order.", "With a least direct gap of only 2.99 eV in r²SCAN, the Raman strengths are rough, and in our test a gap of 1.2 eV gave ZnO the wrong strongest line. They grow fast as a gap narrows, so any error in the gap shows in them, and a laser of 2.33 eV that is near the real gap, or above it, gives other strengths, by resonance.", "The lowest frequency is too near zero to tell whether the crystal would distort, since for such a vibration a real one under 37 cm⁻¹ can't be told from an imaginary one.", "Polar modes are given at their transverse frequencies, with only the Raman area that is scattered within about 15 cm⁻¹ of those. Their longitudinal and oblique waves scatter at other frequencies, up to 781 cm⁻¹, and are left out of the lines, the total and the shares.", "The remaining notes are on the crystal's structure and ground state.", "Another structure of this formula, one built by analogy with a form of BiGaO₃, in space group Pcca, lies 8 meV per atom below the crystal.", "Without spin–orbit coupling, a wide gap in r²SCAN of an oxide of Bi is typically within about 10% of the measured edge of absorption."]}, "run_times": {"this_property": ["r²SCAN DFPT Γ-point phonons, permittivity and Born charges with their ground state (5 atoms, 256 k-points, further k-points of its own for the field's response): 35 s on 4 vCPUs (Intel Xeon).", "r²SCAN DFPT Γ-point phonons with their ground state (5 atoms, 972 k-points): 25 s on 16 vCPUs (Intel Xeon).", "r²SCAN DFPT Raman tensors and χ⁽²⁾ with their ground state (5 atoms, 245 k-points, 448-point k-mesh for the density and further k-points of its own for the field's response): 39 s on 16 vCPUs (Intel Xeon).", "Together these used 19 vCPU-minutes."]}}